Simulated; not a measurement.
{"material": "amorphous La₀.₈Y₀.₂O₁.₀₉N₀.₂₇ on InAs", "family": "amorphous insulators on silicon, germanium and other cubic channels", "design": {"channel": "InAs", "host": "La", "guest": "Y", "share": 0.2, "nitrogen": 0.2}, "what": "one cell of amorphous La₀.₈Y₀.₂O₁.₀₉N₀.₂₇", "formula": "La31Y8N11O42", "method": "Quenched from the melt with the learned potential PET-MAD, which also gave the vibrations, and relaxed with its cell in r²SCAN (our DFT code). The gap with vibrations is from one snapshot, so its difference from the gap at rest is noisy. A gap is at Γ. It passes over one filled level for every 20 anions, and up to as many empty ones that are spread over fewer than ten atoms. The optical permittivity is from r²SCAN in VASP.", "check_against_measurements": {"summary": "This method failed its check, against internal photoemission from one group on 12 channels and photoemission from seven groups on silicon. Between channels, a change in the insulator's conduction edge over the channel's valence edge was 0.68 eV off (root mean square), where 0.5 was allowed and predicting no change gives 0.70. A change of insulator was 0.69 eV off for electrons, against 0.64, and 0.87 for holes, against 0.92. Without silica, both were about twice as far off as predicting no change. Against internal photoemission, the conduction edges of insulators other than silica lay 0.5 eV too low on silicon, on average, and 0.5 eV too high on germanium. Barriers for holes were 0.7 eV too high on average, and Al₂O₃'s and HfO₂'s on silicon 0.9 to 2.3 eV too high. Nine of the alloy channels weren't compared, SiGe among them. The channel's gap, which the barrier for electrons subtracts, is unchecked, as are the density, the permittivity and the bonds.", "properties": {}}, "caveats": ["By our own rule, a cell is partly crystallised if its cations' strongest Bragg peak is over half a perfect crystal's. Glassy ones have 0.15 to 0.4 of it, and some lie between.", "The hybrid's gaps of these glasses can miss those of real films by about 2 eV either way. Silica's is 9.9 eV against a measured 8.9 (Afanas'ev and Stesmans, 2000)."], "quench_ps": 13.8, "partly_crystallised": false, "density_g_cm3": 5.686, "optical_permittivity_zz": 4.74, "gap_ev": {"r2scan": 2.204, "hse06": 2.971, "dielectric_dependent_pbe0": 3.418, "dielectric_dependent_pbe0_with_vibrations": 3.347}, "cations": {"La": {"anions_around": 5.806, "median_bond_angstrom": 2.468}, "Y": {"anions_around": 5.75, "median_bond_angstrom": 2.296}}, "largest_force_left_ev_angstrom": 0.057, "structure_from_learned_potential": {"lattice_angstrom": [[11.97, 0.0, 0.0], [0.0, 11.97, 0.0], [0.0, 0.0, 11.97]], "sites_fractional": [["Y", 0.3054, 0.211, 0.8334], ["La", 0.372, 0.3853, 0.0827], ["Y", 0.7677, 0.5013, 0.7578], ["N", 0.5861, 0.0135, 0.2275], ["La", 0.5819, 0.2568, 0.815], ["Y", 0.8618, 0.2574, 0.6255], ["O", 0.4572, 0.2695, 0.9535], ["O", 0.1325, 0.2125, 0.7505], ["La", 0.7023, 0.8928, 0.1304], ["Y", 0.8515, 0.8476, 0.6581], ["La", 0.3429, 0.5017, 0.779], ["La", 0.1072, 0.4809, 0.2697], ["N", 0.366, 0.3177, 0.6897], ["N", 0.0433, 0.0974, 0.1849], ["La", 0.331, 0.6204, 0.4306], ["La", 0.5946, 0.6994, 0.6046], ["O", 0.767, 0.5227, 0.2473], ["La", 0.0107, 0.902, 0.1261], ["N", 0.1957, 0.6633, 0.2766], ["O", 0.4687, 0.101, 0.7596], ["O", 0.4501, 0.4733, 0.3682], ["O", 0.9762, 0.7477, 0.7766], ["La", 0.1011, 0.0603, 0.6264], ["O", 0.9747, 0.2314, 0.9841], ["O", 0.2178, 0.4384, 0.427], ["La", 0.8776, 0.187, 0.1543], ["La", 0.4823, 0.1049, 0.0808], ["O", 0.653, 0.7899, 0.9721], ["O", 0.9039, 0.0335, 0.641], ["Y", 0.3498, 0.3174, 0.3535], ["O", 0.2775, 0.1045, 0.9929], ["La", 0.5754, 0.579, 0.2594], ["La", 0.5402, 0.8781, 0.3786], ["O", 0.5309, 0.0445, 0.479], ["La", 0.175, 0.3468, 0.5969], ["O", 0.9565, 0.339, 0.2641], ["N", 0.4535, 0.5685, 0.0762], ["La", 0.1016, 0.6762, 0.9177], ["O", 0.4385, 0.7225, 0.2914], ["O", 0.2831, 0.7044, 0.8492], ["O", 0.7712, 0.9154, 0.812], ["N", 0.6703, 0.5664, 0.4709], ["La", 0.8317, 0.4202, 0.4002], ["La", 0.097, 0.7971, 0.397], ["O", 0.9176, 0.8534, 0.2957], ["O", 0.4731, 0.2579, 0.2167], ["N", 0.1692, 0.8256, 0.0365], ["O", 0.5063, 0.7674, 0.7717], ["O", 0.7235, 0.8459, 0.512], ["La", 0.6105, 0.1701, 0.3559], ["O", 0.2571, 0.1854, 0.4808], ["La", 0.3184, 0.7833, 0.6727], ["La", 0.839, 0.0866, 0.8785], ["O", 0.416, 0.5789, 0.6153], ["O", 0.1852, 0.7132, 0.5443], ["O", 0.2501, 0.9674, 0.7136], ["O", 0.81, 0.1386, 0.3342], ["O", 0.7216, 0.3043, 0.5202], ["O", 0.6484, 0.0991, 0.9428], ["La", 0.5446, 0.4251, 0.552], ["La", 0.8714, 0.9916, 0.4288], ["O", 0.4515, 0.9259, 0.9971], ["O", 0.9683, 0.5608, 0.4151], ["La", 0.3222, 0.7212, 0.1385], ["La", 0.021, 0.6044, 0.622], ["La", 0.0456, 0.3776, 0.8565], ["La", 0.8115, 0.6984, 0.3898], ["N", 0.2194, 0.3139, 0.2098], ["La", 0.5619, 0.6275, 0.9226], ["O", 0.0448, 0.5091, 0.0123], ["O", 0.8545, 0.0013, 0.0557], ["O", 0.5878, 0.4643, 0.7608], ["La", 0.2782, 0.924, 0.918], ["O", 0.7627, 0.6824, 0.7141], ["O", 0.4365, 0.7921, 0.5212], ["La", 0.5722, 0.9363, 0.8409], ["O", 0.4828, 0.2636, 0.4705], ["O", 0.7765, 0.2454, 0.7875], ["N", 0.7593, 0.565, 0.9313], ["Y", 0.1464, 0.2071, 0.0689], ["N", 0.9227, 0.4274, 0.6785], ["La", 0.87, 0.5451, 0.0843], ["O", 0.231, 0.3416, 0.9413], ["N", 0.1565, 0.5027, 0.7359], ["La", 0.097, 0.184, 0.3514], ["O", 0.0678, 0.9958, 0.4415], ["O", 0.6715, 0.7618, 0.2678], ["Y", 0.8159, 0.7462, 0.8912], ["O", 0.9498, 0.7787, 0.5223], ["O", 0.016, 0.2276, 0.5264], ["Y", 0.411, 0.14, 0.5801], ["O", 0.9211, 0.732, 0.0386]]}, "structure_after_r2scan": {"lattice_angstrom": [[12.093, 0.116, 0.101], [0.116, 11.651, -0.007], [0.101, -0.007, 12.114]], "sites_fractional": [["Y", 0.2963, 0.2104, 0.8324], ["La", 0.3677, 0.3813, 0.083], ["Y", 0.7736, 0.4843, 0.7652], ["N", 0.5984, 0.0048, 0.229], ["La", 0.5719, 0.2584, 0.8108], ["Y", 0.8641, 0.256, 0.6337], ["O", 0.4525, 0.2637, 0.9541], ["O", 0.128, 0.2202, 0.7479], ["La", 0.7223, 0.8772, 0.1338], ["Y", 0.8429, 0.8589, 0.6528], ["La", 0.3411, 0.5069, 0.7811], ["La", 0.1086, 0.4896, 0.2533], ["N", 0.3816, 0.3156, 0.7018], ["N", 0.0377, 0.1026, 0.1891], ["La", 0.336, 0.6221, 0.4271], ["La", 0.5951, 0.6822, 0.6152], ["O", 0.7452, 0.4208, 0.2251], ["La", 0.0113, 0.9109, 0.1319], ["N", 0.2084, 0.6734, 0.2772], ["O", 0.4883, 0.0908, 0.751], ["O", 0.4461, 0.4643, 0.3685], ["O", 0.9822, 0.7528, 0.7844], ["La", 0.1062, 0.0663, 0.616], ["O", 0.9752, 0.2315, 0.9833], ["O", 0.2117, 0.4388, 0.4267], ["La", 0.8741, 0.2061, 0.1573], ["La", 0.4863, 0.0966, 0.0805], ["O", 0.661, 0.7906, 0.9709], ["O", 0.9017, 0.0447, 0.6353], ["Y", 0.3433, 0.3138, 0.3591], ["O", 0.2733, 0.1033, 0.99], ["La", 0.5848, 0.5504, 0.2606], ["La", 0.5501, 0.8711, 0.387], ["O", 0.5085, 0.0364, 0.467], ["La", 0.1563, 0.358, 0.5975], ["O", 0.9751, 0.3351, 0.2701], ["N", 0.4417, 0.5696, 0.0631], ["La", 0.1, 0.6808, 0.9373], ["O", 0.459, 0.7196, 0.2894], ["O", 0.2649, 0.7226, 0.835], ["O", 0.7731, 0.9211, 0.8114], ["N", 0.6634, 0.5703, 0.4488], ["La", 0.8322, 0.3974, 0.3914], ["La", 0.0881, 0.79, 0.394], ["O", 0.8955, 0.8681, 0.2945], ["O", 0.4693, 0.2493, 0.2185], ["N", 0.1695, 0.8326, 0.0387], ["O", 0.5044, 0.7606, 0.7746], ["O", 0.7214, 0.8544, 0.5152], ["La", 0.6001, 0.1685, 0.3475], ["O", 0.246, 0.1838, 0.4988], ["La", 0.3196, 0.7938, 0.6644], ["La", 0.8315, 0.0966, 0.889], ["O", 0.4111, 0.5756, 0.614], ["O", 0.1871, 0.7225, 0.5413], ["O", 0.2686, 0.9958, 0.6996], ["O", 0.8037, 0.1719, 0.3423], ["O", 0.7219, 0.3148, 0.5442], ["O", 0.6433, 0.101, 0.9424], ["La", 0.5394, 0.4164, 0.5533], ["La", 0.8744, 0.0129, 0.424], ["O", 0.446, 0.9154, 0.0027], ["O", 0.9524, 0.5704, 0.3586], ["La", 0.3403, 0.7335, 0.1427], ["La", 0.0253, 0.6191, 0.6458], ["La", 0.0422, 0.3849, 0.8657], ["La", 0.81, 0.7016, 0.3957], ["N", 0.2224, 0.3077, 0.2106], ["La", 0.5691, 0.6248, 0.9252], ["O", 0.0399, 0.5157, 0.0462], ["O", 0.8515, 0.0131, 0.0611], ["O", 0.5913, 0.4825, 0.7553], ["La", 0.2806, 0.9193, 0.9152], ["O", 0.7714, 0.6782, 0.7102], ["O", 0.4464, 0.7859, 0.5235], ["La", 0.5761, 0.9328, 0.8439], ["O", 0.4742, 0.2575, 0.4742], ["O", 0.7736, 0.2689, 0.7958], ["N", 0.7744, 0.5577, 0.9332], ["Y", 0.1437, 0.2066, 0.0697], ["N", 0.9381, 0.4299, 0.6811], ["La", 0.8549, 0.5581, 0.1055], ["O", 0.2234, 0.3416, 0.9441], ["N", 0.1577, 0.506, 0.7478], ["La", 0.0997, 0.1912, 0.3468], ["O", 0.0681, 0.9932, 0.4366], ["O", 0.7238, 0.6921, 0.2186], ["Y", 0.8219, 0.7433, 0.8856], ["O", 0.948, 0.7748, 0.5282], ["O", 0.0065, 0.2348, 0.5182], ["Y", 0.4038, 0.1298, 0.5884], ["O", 0.9169, 0.7477, 0.0376]]}, "run_times": ["r²SCAN and HSE06 on the channel's crystal in our DFT code (8 atoms): 52 s on 16 vCPUs (AMD EPYC).", "melt, quench and vibrations of the glass with PET-MAD, 6 runs (92 atoms): 670 to 2,050 s each on 4 vCPUs (AMD EPYC, Intel Xeon).", "r²SCAN relaxation of the glass in our DFT code, 6 runs (92 atoms): 387 to 1,083 s each on 16 vCPUs (AMD EPYC, Intel Xeon).", "levels of the glass in our DFT code, once with HSE06 and twice with dielectric-dependent PBE0, 6 runs (92 atoms): 293 to 588 s each on 16 vCPUs (AMD EPYC, Intel Xeon).", "melt and quench of the insulator on the channel with PET-MAD, 10 runs (241 atoms): 546 to 1,557 s each on 16 vCPUs (AMD EPYC, Intel Xeon).", "r²SCAN relaxation of the stack in our DFT code, 10 runs (241 atoms): 562 to 1,606 s each on 16 vCPUs (AMD EPYC, Intel Xeon)."]}